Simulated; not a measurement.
{"title": "Diffusion of Ca through Al₃Sc, by Al vacancies", "series": ["Ca in intermetallic compounds, on a host atom's site", "Guests in Al₃Sc, on the Al site"], "method": "Plane-wave PAW DFT in our DFT code, in a neutral periodic cell of the ideal crystal, of fixed size, at 0 K, with no zero-point energy or spin–orbit coupling. The learned potential PET-OMat-S 1.0 proposed starting structures, and gives none of the values. r²SCAN relaxed them with quicker settings: a 2×2×2 k-mesh, a smearing of 0.2 eV, coarser grids, larger cores for a host's late metals, and plane waves that fade out around 390 eV. r²SCAN's energies are single points at those structures, on a 6×6×6 mesh (interpolated from a coarser one) with that cutoff at 390 eV and a search for lower electronic and magnetic states, and are extrapolated from a smearing of 0.1 eV to none. PBEsol, RPBE and optB86b-vdW gave single points on the coarse mesh, with spin only where r²SCAN has moments and with those structures stretched to each one's own lattice, and take r²SCAN's correction for the mesh.", "search": "The potential found 10 forms and tried 36 paths between them. r²SCAN then made 14 relaxations, screened the saddles that could matter by single points, and made 11 climbing-image elastic bands, from bent starts. No saddle's vibrations were calculated. The search allows one vacancy, within 5.3 Å of the guest, and at most one host atom on a wrong site, so it leaves out clusters of vacancies. This is diffusion through the perfect lattice, while in a real film grain boundaries are often much faster.", "definitions": "The migration barrier is the highest saddle of the lowest path found on which the guest can travel without end, over the defect's lowest form. The pair has to travel as a whole, so the vacancy must also get round the guest, or leave it and come back. A binding energy is positive where the two attract. The activation energies are the highest saddle over the lone guest on its site, with and without the cost of making the vacancy, and hold at low temperature while few guests are paired. But where a vacancy costs less than the binding energy, most guests on these sites are paired in equilibrium, so the one with equilibrium vacancies counts from the pair, and equals the migration barrier. Clusters aren't allowed for. A guest that prefers another sort of site has to pay that difference too. A removed host atom goes to a reservoir at either of two limits. Each is where the host meets that pure element (face-centred cubic Al; hexagonal close-packed Sc) or, if that comes first, where the other element's vacancies cost nothing. Each method has its own limits, which are named as in r²SCAN. These are outer bounds, which ignore antisites, the host's other compounds and any that the guest would form. A relaxation volume is by how much the defect would swell a free crystal, and directions are on the conventional cell's three axes.", "known_errors": "Against measurements, the main method's activation energies with equilibrium vacancies, taken at a pure element's chemical potential or midway between the two and not at these records' narrower limits, were 51% off on average (2.25 eV, and at worst 101% too high, for Mo in MoSi₂) for 10 cases in TiC, ZrC, NbC, NiAl, MoSi₂, TiSi₂, CoSi₂ and TiN, and 9 were too high. That misses our mark for the values. The other functionals erred alike. The cell's size and the search's limits explain a part. The rest, which wasn't tested, is probably that real samples are off stoichiometry, and diffuse by clusters of defects or along boundaries. So diffusion in a real film may be many decades faster. The barrier wasn't checked apart from the other terms. In tests, a final mesh 1.6 times as dense moved 9 barriers by 0.01 eV on average (0.4% of their size, and 0.03 eV at most), and 21 vacancies' formation energies by 0.03 eV on average (1.4% of their size, and 0.13 eV at most). Cells of twice the size moved 14 barriers by 0.09 eV on average (3.0% of their size, and 0.39 eV at most), and 12 vacancies' formation energies by 0.07 eV on average (2.3% of their size, and 0.29 eV at most). VASP in our DFT code's place moved 7 barriers by 0.01 eV on average (0.3% of their size, and 0.02 eV at most), and 4 vacancies' formation energies by 0.01 eV on average (0.3% of their size, and 0.02 eV at most). The search can miss a lower path or form. Of 53 routes that a test searched again, twice as hard and with other potentials, 4 ended with a saddle or a resting form over 0.1 eV lower, and 2 with one that much higher, by up to 23% of the barrier. Binding energies are less sure in proportion. The denser mesh moved 7 of them by 0.03 eV on average (9% of their size, and 0.06 eV at most), and the larger cells moved 10 by 0.04 eV (10%, and 0.14 eV at most).", "host": {"name": "Al₃Sc", "structure": "Cu₃Au type", "space_group": "Pm-3m (221)", "r²SCAN lattice constants, Å": [4.087, 4.087, 4.087], "r²SCAN bulk modulus, GPa": 94, "supercell": "108 sites, at least 12.26 Å from their images", "formation energy, eV per atom": {"r²SCAN": -0.49, "PBEsol": -0.47, "RPBE": -0.44, "optB86b-vdW": -0.48}, "r²SCAN mean Bader charges, e": {"Al": -0.42, "Sc": 1.25}, "r²SCAN chemical potentials, in eV from the pure elements'": {"Al-rich": {"Al": 0.0, "Sc": -1.97}, "Sc-rich": {"Al": -0.66, "Sc": 0.0}}}, "values": {"migration barrier, eV": {"r²SCAN": 1.53, "PBEsol": 1.39, "RPBE": 1.32, "optB86b-vdW": 1.3}, "vacancy's formation energy, eV": {"against pure Al": {"r²SCAN": 1.51, "PBEsol": 1.57, "RPBE": 1.35, "optB86b-vdW": 1.45}, "Al-rich": {"r²SCAN": 1.51, "PBEsol": 1.57, "RPBE": 1.35, "optB86b-vdW": 1.45}, "Sc-rich": {"r²SCAN": 0.86, "PBEsol": 0.94, "RPBE": 0.76, "optB86b-vdW": 0.81}}, "activation energy with equilibrium vacancies, eV": {"Al-rich": {"r²SCAN": 2.51, "PBEsol": 2.46, "RPBE": 2.2, "optB86b-vdW": 2.31}, "Sc-rich": {"r²SCAN": 1.86, "PBEsol": 1.83, "RPBE": 1.62, "optB86b-vdW": 1.67}}, "binding energy of the lowest pair, eV": {"r²SCAN": 0.53, "PBEsol": 0.5, "RPBE": 0.46, "optB86b-vdW": 0.45}, "activation energy at a fixed concentration of vacancies, eV": {"r²SCAN": 1.0, "PBEsol": 0.89, "RPBE": 0.86, "optB86b-vdW": 0.86}, "r²SCAN binding energy of a pair 5.01 Å apart, partly with the quicker settings, eV": -0.02, "the path's highest hop that moves the guest": {"in which": "an atom of Al moves 3.0 Å and the guest moves 1.94 Å", "its top over the lowest pair, eV": {"r²SCAN": 1.53, "PBEsol": 1.39, "RPBE": 1.32, "optB86b-vdW": 1.3}}, "directions": "That barrier is for travel in all three dimensions.", "agreement": "r²SCAN, PBEsol, RPBE and optB86b-vdW put the migration barrier from 1.30 to 1.53 eV, a spread of 15% of r²SCAN's value."}, "rates": {"about": "Each is log₁₀ of a rate in s⁻¹, as ν exp(−E/kT) with that functional's energy. ν is 4.3 THz, the frequency in a sine-shaped well of the limiting hop's r²SCAN height, length and mass. That leaves out the entropy and the number of equivalent hops, which can add two or more decades, and an error of 0.1 eV is 0.75 decades at 400 °C.", "one pair's passages over the highest saddle": {"100 °C": {"r²SCAN": -8.0, "PBEsol": -6.1, "RPBE": -5.1, "optB86b-vdW": -5.0}, "400 °C": {"r²SCAN": 1.2, "PBEsol": 2.2, "RPBE": 2.8, "optB86b-vdW": 2.9}, "800 °C": {"r²SCAN": 5.5, "PBEsol": 6.1, "RPBE": 6.5, "optB86b-vdW": 6.5}}}, "the lowest form, in r²SCAN": {"form": "The guest lies off the sites, 0.91 Å from the nearest. Empty sites: Al (0.9 Å from the guest), Al (2.0 Å from the guest).", "guest's nearest atoms' distances, Å": {"Al": [2.8, 2.8, 3.03, 3.1, 3.35, 3.42, 3.42, 3.48], "Sc": [2.85, 2.85, 3.41, 3.41]}, "guest's Bader charge, e": 1.14, "guest's Bader volume, Å³": 14.0, "guest's moment, μB": 0.0, "relaxation volume, Å³": 14.2, "atoms around the guest (x y z from it, Å)": "Al 2.34 0.60 1.41; Al -2.34 0.60 1.41; Sc -2.25 -1.56 -0.77; Sc 2.25 -1.56 -0.77; Al 0.00 2.71 1.36; Al 0.00 -1.50 -2.71; Al 0.00 0.57 3.30; Sc 2.07 2.62 -0.68; Sc -2.07 2.62 -0.68; Al 2.02 0.54 -2.71; Al -2.02 0.54 -2.71; Al 0.00 -3.41 -0.67"}, "the highest saddle, in r²SCAN": {"on a hop in which": "an atom of Al moves 3.0 Å and the guest moves 1.94 Å", "guest's nearest atoms' distances, Å": {"Al": [2.96, 2.97, 2.98, 3.01, 3.01, 3.02, 3.02, 3.04], "Sc": [2.98, 2.98, 3.04, 3.04]}, "guest's Bader charge, e": 1.1, "guest's Bader volume, Å³": 12.9, "guest's moment, μB": 0.0, "relaxation volume, Å³": 20.2, "atoms around the guest (x y z from it, Å)": "Al 0.00 1.99 2.18; Al 0.00 2.80 -1.00; Al 0.00 -2.15 -2.06; Sc 2.16 -0.10 -2.05; Sc -2.16 -0.10 -2.05; Al 2.25 1.99 0.06; Al -2.25 1.99 0.06; Al -2.10 -2.16 0.06; Al 2.10 -2.16 0.06; Sc 2.12 -0.09 2.18; Sc -2.12 -0.09 2.18; Al 0.00 -2.15 2.16"}, "path": {"about": "Energies here are r²SCAN's with the quicker settings, over form A, which is the lowest with the final ones. These hops can be repeated without end, and each round advances the guest by 4.09 Å along [0 0 1] on average.", "forms": {"A": {"energy, eV": 0.0, "form": "The guest lies off the sites, 0.91 Å from the nearest. Empty sites: Al (0.9 Å from the guest), Al (2.0 Å from the guest)."}, "B": {"energy, eV": 0.54, "form": "The guest is on a site of Al, 0.01 Å from its centre. Empty site: Al (4.1 Å from the guest)."}, "C": {"energy, eV": 0.51, "form": "The guest is on a site of Al, 0.07 Å from its centre. Empty site: Al (4.0 Å from the guest)."}}, "hops": [{"from": "A", "to": "B", "in which": "an atom of Al moves 2.68 Å", "top, eV": 1.03}, {"from": "B", "to": "A", "in which": "an atom of Al moves 2.68 Å", "top, eV": 1.03}, {"from": "A", "to": "C", "in which": "an atom of Al moves 3.0 Å and the guest moves 1.94 Å", "top, eV": 1.49}, {"from": "C", "to": "A", "in which": "an atom of Al moves 3.0 Å and the guest moves 1.94 Å", "top, eV": 1.49}]}, "run_times": ["r²SCAN relaxation of the perfect supercell, in our DFT code (108 atoms): 33 s on 16 vCPUs (AMD EPYC).", "r²SCAN single points at the full cutoff, on the fine mesh with a search for lower electronic states, and on the coarse mesh, in our DFT code, 2 runs (107 to 108 atoms): 407 to 453 s each on 16 vCPUs (AMD EPYC).", "single points in PBEsol, RPBE, optB86b-vdW, in our DFT code, 2 runs (107 to 108 atoms): 71 to 81 s each on 8 vCPUs (AMD EPYC).", "relaxations of a reference crystal or molecule in each functional, in our DFT code, 8 runs (1 to 4 atoms): 5 to 22 s each on 8 vCPUs (AMD EPYC, Intel Xeon, Intel Xeon 6975P-C).", "a search for forms and paths with the learned potential PET-OMat-S 1.0, which only proposes structures (107 atoms): 184 s on 8 vCPUs (Intel Xeon).", "a stretch of the search for the lowest path, which is many r²SCAN relaxations and elastic bands, in our DFT code (107 atoms): 171 s on one H100.", "r²SCAN single points at the full cutoff, on the fine mesh with a search for lower electronic states, and on the coarse mesh, in our DFT code, 5 runs (107 to 108 atoms): 22 to 28 s each on one H100.", "single points in PBEsol, RPBE, optB86b-vdW, in our DFT code, 2 runs (107 to 108 atoms): 11 to 37 s each on one H100.", "a search for single sites' forms with the learned potential PET-OMat-S 1.0, which only proposes structures, 2 runs (107 to 108 atoms): 50 to 114 s each on 4 vCPUs (AMD EPYC, Intel Xeon).", "r²SCAN relaxations of one site, in our DFT code, 2 runs (107 to 108 atoms): 47 to 89 s each on 8 vCPUs (AMD EPYC, AMD EPYC 9755)."]}